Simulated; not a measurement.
{"formula": "BaSb2Se4", "space_group": "P2_1/c", "property": "relaxed structure and formation energy", "method": {"name": "r²SCAN+rVV10", "program": "dft"}, "notes": ["A learned potential took the relaxation's first steps, and DFT finished it. No distortion of lower symmetry was looked for, except any that an order of spins or orbitals brings, so the crystal may be unstable against one.", "The values with spin–orbit coupling rest on a further run, with no atom moved. All the others leave it out.", "The hull is built from a list of measured and predicted phases of these elements, in the same method. Most of those were relaxed by a learned potential and then loosely by DFT, which in a few left the potential's cell as it was.", "A label such as Ba1 counts that element's sites, in the structure's order.", "The formation energy is relative to bcc Ba, rhombohedral Sb and trigonal Se.", "Our list of phases has no other structure of this formula, so none was compared.", "The gap in r²SCAN+rVV10 is typically 20 to 30% too narrow, by our tests."], "values": {"formation_energy_eV_per_atom": -0.944, "energy_above_hull_meV_per_atom": 0, "cohesive_energy_eV_per_atom": 3.6, "band_gap_eV": 1.3, "gap_is_direct": false, "least_direct_gap_eV": 1.5, "density_g_per_cm3": 5.59, "volume_Å3_per_atom": 29.56, "magnetic_order": "none", "formation_energy_with_spin_orbit_eV_per_atom": -0.938, "band_gap_with_spin_orbit_eV": 1.23, "least_direct_gap_with_spin_orbit_eV": 1.46, "dimensions_of_bonding": 3, "is_polar": false, "nearest_neighbours_Å": {"Sb–Se": 2.56, "Ba–Se": 3.28}, "neighbours": {"Ba1": "9 Se at 3.34 to 3.64 Å", "Ba2": "8 Se at 3.28 to 3.57 Å", "Sb1": "5 Se (3 at 2.56 to 2.69 and 2 at 3.08 to 3.28 Å) [1 more Se at 3.54 Å]", "Sb2": "4 Se (2 at 2.60, 1 at 2.62 and 1 at 3.41 Å) [SbSe₃ trigonal pyramid; 2 more Se at 3.53 to 3.61 Å]", "Sb3": "5 Se (4 at 2.58 to 2.93 and 1 at 3.31 Å) [2 more Se at 3.91 to 3.99 Å]", "Sb4": "5 Se at 2.62 to 3.13 Å [1 more Se at 3.75 Å]", "Se1": "3 Sb (1 at 2.56, 1 at 2.84 and 1 at 3.13 Å)", "Se2": "3 Sb (1 at 2.60, 1 at 2.93 and 1 at 3.28 Å) and 2 Ba at 3.30 and 3.43 Å", "Se3 and Se6": "1 Sb at 2.58 to 2.60 Å and 4 Ba at 3.30 to 3.47 Å", "Se4": "3 Sb (1 at 2.62, 1 at 2.80 and 1 at 3.31 Å, the nearest two 95° apart) and 2 Ba at 3.34 and 3.57 Å", "Se5": "2 Sb at 2.69 Å (96° apart) and 2 Ba at 3.28 and 3.54 Å", "Se7": "3 Sb (1 at 2.65, 1 at 2.69 and 1 at 3.41 Å, the nearest two 91° apart) and 1 Ba at 3.48 Å", "Se8": "3 Sb (1 at 2.62, 1 at 2.86 and 1 at 3.08 Å) and 2 Ba at 3.33 and 3.64 Å"}, "shortest_distances_of_other_pairs_Å": {"Sb–Sb": 3.75}, "lowest_mixture_of_other_formulas": [{"formula": "Ba3Sb4Se9", "space_group": "P2_1/c", "share_of_atoms": 0.762, "formation_energy_eV_per_atom": -1.124, "structure_is_by_analogy": true}, {"formula": "Sb2Se3", "space_group": "Pnma", "share_of_atoms": 0.238, "formation_energy_eV_per_atom": -0.289, "structure_is_from": "the Materials Project"}], "energy_above_that_mixture_meV_per_atom": -19}, "measured": ["Measured at an unlisted temperature: a = 8.551 Å, b = 20.760 Å, c = 12.460 Å and β = 132.10° (Zeitschrift für Naturforschung B 34, 1053, 1979; COD 7222959). The relaxed volume is 0.8% larger. In the measured cell, the relaxed fractional coordinates put every atom within 0.06 Å of its measured place.", "Measured: volume 29.31 Å³/atom (diffraction)."], "structure": {"cell": {"a": 8.572, "b": 20.863, "c": 12.495, "beta": 132.21}, "sites": [["Ba", "4e", 0.1572, 0.1913, 0.1053], ["Ba", "4e", 0.3378, 0.7039, 0.8951], ["Sb", "4e", 0.0106, 0.5058, 0.3551], ["Sb", "4e", 0.1611, 0.6224, 0.1422], ["Sb", "4e", 0.3773, 0.1108, 0.882], ["Sb", "4e", 0.3956, 0.0347, 0.5936], ["Se", "4e", 0.0168, 0.0362, 0.6654], ["Se", "4e", 0.1906, 0.6454, 0.3595], ["Se", "4e", 0.2017, 0.2172, 0.8564], ["Se", "4e", 0.2321, 0.1553, 0.5717], ["Se", "4e", 0.2343, 0.5879, 0.6787], ["Se", "4e", 0.3174, 0.7301, 0.1461], ["Se", "4e", 0.3643, 0.0584, 0.0695], ["Se", "4e", 0.3978, 0.0758, 0.3967]], "relaxed_in": "r²SCAN+rVV10", "before_relaxation": {"source": "a measured one from the Crystallography Open Database", "space_group": "P2_1/c", "cell": {"a": 8.551, "b": 20.76, "c": 12.46, "beta": 132.1}, "sites": [["Ba", "4e", 0.1612, 0.1908, 0.1089], ["Ba", "4e", 0.3294, 0.7027, 0.8912], ["Sb", "4e", 0.0103, 0.5043, 0.356], ["Sb", "4e", 0.1589, 0.6226, 0.1403], ["Sb", "4e", 0.3817, 0.1113, 0.8843], ["Sb", "4e", 0.3949, 0.034, 0.5939], ["Se", "4e", 0.0137, 0.0384, 0.6656], ["Se", "4e", 0.1879, 0.6454, 0.3567], ["Se", "4e", 0.2091, 0.2174, 0.8613], ["Se", "4e", 0.2319, 0.1555, 0.5719], ["Se", "4e", 0.2352, 0.5878, 0.6758], ["Se", "4e", 0.3145, 0.7303, 0.1441], ["Se", "4e", 0.3665, 0.0576, 0.0704], ["Se", "4e", 0.3983, 0.076, 0.398]]}}, "notes_on_the_results": {"notes": ["Through its 9 Se, Ba1 shares faces with 4 Ba, edges with 6 Sb, and corners with 4 Ba and 6 Sb. Through its 8 Se, Ba2 shares faces with 4 Ba and 1 Sb, edges with 2 Sb, and corners with 4 Ba and 8 Sb. Through its 4 to 5 Se, each Sb shares a face with 0 to 1 Ba, edges with 0 to 3 Ba and 1 to 3 Sb, and corners with 3 to 5 Ba and 3 to 4 Sb (Sb–Se–Sb 82 to 174°).", "The relaxed crystal is itself among the listed phases, one from the Materials Project, and the Materials Project or the COD lists a sample in its space group.", "No moments survive from a start with parallel spins.", "The band gap is indirect, from the zone-boundary point k = (0, 0.5, 0.5) to a point near k = (0.48, 0, −0.45). The least direct gap lies at a point near k = (0.48, 0, −0.45). Here k is in the reciprocal axes of the conventional cell."], "on_the_method": {"known_error": "On compounds with a large volume per atom in our tests, it missed measured formation enthalpies by 0.06 eV per atom and volumes by 1.7% on average. Its competing phases and elements may have used any of our builds. Put on one zero, their energies agreed within 0.13 meV per atom in nine of ten, but about one magnetic run in fifty ended in another state."}}, "run_times": {"relaxation_and_ground_state": ["The learned potential PET-MAD, first guess at the structure, which DFT may not use (56 atoms): 11 s on 4 vCPUs (Intel Xeon).", "r²SCAN+rVV10 single point, 3 runs (56 atoms): from 18 s (6 k-points) to 45 s (24 k-points) on 16 vCPUs (AMD EPYC), summing to 1.7 min.", "r²SCAN+rVV10 relaxation (56 atoms, 8 k-points, 8 steps): 54 s on 16 vCPUs (AMD EPYC).", "r²SCAN+rVV10 single point with band energies, 6 runs (56 atoms, 8 k-points): from 34 s (bands at 11 k-points) to 1.8 min (bands at 53 k-points) on 16 vCPUs (AMD EPYC), summing to 6.8 min.", "r²SCAN+rVV10+SOC single point with band energies (56 atoms, 6 k-points, bands at 14 k-points): 2.9 min on 16 vCPUs (AMD EPYC).", "Together these used 3.3 vCPU-hours."]}}